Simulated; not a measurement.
{"formula": "ScMgGa2", "space_group": "Cmcm", "property": "orbital make-up of the electronic states", "method": {"name": "r²SCAN, with Löwdin's projections of the states", "program": "our DFT code", "known_error": "In our tests on 61 crystals, our DFT code and VASP agreed within 0.05 eV on a centre and 1 point on a share nine times in ten, but another choice of orbitals often changes a share by 10 to 60% of itself, and typically moves a centre by 0.1 eV, or by 0.3 for an early metal's d and 0.7 for a metal's p."}, "notes": ["Our DFT code projects the states on free atoms' orbitals, made orthogonal by Löwdin's method, and our own script averages over energy, so counts and shares are approximate.", "A shell's centre is the mean energy of the middle 80% of its filled states, over all its element's atoms, and its marks are the means around their 10% and 90% points. Its count includes its share of the bonds, so a formally empty shell has one too.", "Energies are from the Fermi level, and states are counted down to −17 eV. A shell may have gaps between its marks, so its centre is a mean and needn't be a level. Weight in a distant band can pull a mark far out, and the centre too.", "Densities of states are of both spins, and are converged to about 5%, except beside narrow peaks and in dips. Those at the Fermi level are averaged over about 0.1 eV, so beside a steep edge they take in its tail.", "The rest of the states lies in shells that aren't named, such as most elements' outer s, or in no orbital, as between the atoms. Most metals' empty p shells aren't projected on, so their neighbours' counts and shares take in part of that weight.", "The d shell of Sc is wide enough to take in part of the neighbours' states, so its weight in the filled states and at the Fermi level can be too high."], "structure": {"cell": {"a": 4.115, "b": 11.811, "c": 6.395}, "sites": [["Sc", "4c", 0, 0.052, 0.25], ["Mg", "4c", 0, 0.7769, 0.25], ["Ga", "8f", 0, 0.3976, 0.0522]], "relaxed_in": "r²SCAN", "starting_structure": "a calculated one from the Alexandria database"}, "values": {"filled_shells": {"Sc 3d": {"electrons_per_atom": 1.9, "centre_eV": -1.56, "lower_mark_eV": -5.5, "upper_mark_eV": -0.2}, "Ga 4s": {"electrons_per_atom": 1.2, "centre_eV": -6.5, "lower_mark_eV": -9.1, "upper_mark_eV": -2.3}, "Ga 4p": {"electrons_per_atom": 2.8, "centre_eV": -2.6, "lower_mark_eV": -6.6, "upper_mark_eV": -0.6}}, "states_at_the_fermi_level_per_eV_per_atom": 0.41, "mean_states_per_eV_per_atom_in_ranges_from_the_fermi_level": {"−1.5 to 0 eV": 0.54, "−0.3 to 0 eV": 0.4, "0 to 0.3 eV": 0.43, "0 to 1.5 eV": 0.42}, "shares_at_the_fermi_level_percent": {"Sc 3d": 50, "Ga 4p": 39, "Ga 4s": 5, "the rest": 7}, "states_at_the_fermi_level_per_eV_per_atom_of_its_element": {"Sc 3d": 0.82, "Ga 4s": 0.038, "Ga 4p": 0.32}}, "ground_state": {"method": "r²SCAN", "program": "our DFT code", "energy_above_hull_meV_per_atom": 47, "magnetic_order": "none"}, "notes_on_the_results": {"notes": ["Within 1.5 eV of the Fermi level the density of states, per eV and atom and averaged over about 0.1 eV, is highest (0.63) at the upper end of that range. Within 1.5 eV of the Fermi level it is lowest (0.26) at +0.65 eV.", "The remaining notes are on the crystal's structure and ground state.", "The crystal lies 47 meV per atom above another structure of this formula, one from Alexandria in space group P4/mmm."]}, "run_times": {"this_property": ["Our DFT code, r²SCAN single point with density of states (8 atoms, 486 k-points, 3,179-point k-mesh for the density of states): 27 s on 16 vCPUs (AMD EPYC)."]}}